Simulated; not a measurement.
{"defect": "In in place of Si", "place": "0.9 Å into the amorphous SiO₂ from interface 2, amorphous InGaZnO₄ over amorphous SiO₂", "stack": "amorphous SiO₂ on amorphous InGaZnO₄", "series": ["In on the Si site of amorphous SiO₂ in a stack of amorphous SiO₂ on amorphous InGaZnO₄, by its depth at interface 2, amorphous InGaZnO₄ over amorphous SiO₂"], "model": "The clean cell has 245 atoms and is 11.0 × 11.0 Å in the plane. It repeats 14 Å of amorphous InGaZnO₄ and 12 Å of amorphous SiO₂, with no vacuum. The periodic stack has 14 Å of amorphous InGaZnO₄ and 12 Å of amorphous SiO₂, with two abrupt interfaces and no hydrogen. Both glasses were melted and quenched together, with walls to keep their cations from mixing, on the learned potential NEP89, and then annealed on the learned potential PET-MAD, while a restraint kept the layers from polarising along the normal. This one was chosen from 8 that r²SCAN relaxed, by their energies, gaps, built-in fields and odd coordinations. r²SCAN aged it by keeping whichever of 644 local disturbances lowered it, and relaxed its atoms and its period at a fixed area. The disorder of so small a cell leaves a built-in field of about 0.6 V/nm in the amorphous SiO₂, in r²SCAN. It is one model of many possible local structures.", "method": "Plane-wave PAW DFT in our DFT code, with waves that fade out about a cutoff of 510 eV and end at 561, the one k-point (¼, ¼, ¼) and 0.01 eV of Gaussian smearing. The meta-GGA r²SCAN and the screened hybrid HSE06 each relaxed all the atoms, at a fixed lattice. The learned potential PET-MAD, which knows no charge, relaxed 40 starts near this site and proposed 13 forms. Rough neutral single points, and then the relaxed states' orbitals, suggested which charges could be stable with the Fermi level between about -1.1 and 4.2 eV on HSE06's scale below. No charge past ±4 was tried, nor past ±2 in a cell that differs from the clean one only by an O atom or an added H. r²SCAN relaxed the likeliest forms, and some that were built by rule, with the charge +2, +1, 0 or −1. In each charge that it held, it also relaxed any new form among the lowest two that another learned potential found from those forms and 32 or more distortions. That search had two rounds, whose starts and forms are counted together, repeats included. The second had more and other distortions, and handed up to twice as many forms to r²SCAN. HSE06 relaxed the lowest of them and further starts, with the charge +1, 0 or −1. Each charge's lowest state was then solved again, in every functional, with a free spin and a search for lower electronic states. A charge counts only if it stays at the defect. Its periodic images are removed by this study's own solution of Komsa and Pasquarello's model, with a Gaussian charge and a fitted dipole between layers of calculated permittivity, lined up at the far atoms. As a check, HSE06 relaxed each state again in a cell of twice the area, without that search. A layer's band edges are calculated apart, in the same functional on a k-mesh, and lined up by the potential at its inner atoms. They are the bulk material's, and lack a thin layer's confinement, though a monolayer's are those of the lone sheet. A crystal's have r²SCAN's shift from spin–orbit coupling, which nothing else has, and a glass's lie in the tails of its bands. No energy has vibrations or temperature.", "known_errors": "Against 10 measured levels of dangling bonds at Si and SiC under SiO₂, HSE06 was 0.58 eV off on average (28% of the gap). That failed our check, as it did no better between like cases than predicting no change. On Si its +1/0 levels were on average 0.31 eV too low (28%), and its 0/−1 levels 0.13 eV too high (12%). On SiC those of a C adatom over a second-layer C, which may not be the measured centre, were 2.01 eV too high (62%). Against 46 measured levels of main-group defects in bulk crystals, placed in the middle of such stacks' channels, HSE06 gave a value for 43, and was 0.13 eV off on average (7% of the gap). That missed our marks, but beat predicting no change between like cases. Against 24 measured levels of transition metals placed likewise, HSE06 was 0.18 eV off on average (13% of the gap). That passed our check. Against 9 measured levels in insulators, which are less surely assigned, HSE06 gave a value for 7, and was 0.54 eV off on average (8% of the insulator's calculated gap), mostly too low. That missed our marks, but beat predicting no change between like cases. Against 36 measured valence offsets at insulators, HSE06 was 0.73 eV off on average (36% of their size), mostly too low. That missed our marks, but beat predicting no change between like cases. HSE06's isotropic hyperfine couplings were a median of 22% from 9 measured ones. That missed our marks, but beat predicting no change between like cases. This stack's HSE06 barrier for holes from amorphous InGaZnO₄ into amorphous SiO₂, as a mean over its interfaces, is 0.81 eV (51%) under one laboratory's measurement. A 4×4 k-mesh moved r²SCAN's formation energies of seven defects by up to 0.03 eV (about 1%) in a stack on Si that is 12 Å wide, and a Si vacancy's by 0.18 eV (about 5%) in one of 11 Å. The search for forms had one round unless the method says two, and it can miss a lower one, above all in a glass. After one round, a harder search put some charge over 0.1 eV lower in r²SCAN in 18 of 70 random defects, by 0.55 eV on average (19% of those formation energies) and up to 1.3. After two, a third round did so in 8 of 50 others, by 0.47 eV on average (23% of those formation energies) and up to 1.0. A state with fewer than two unpaired electrons had our DFT code's light search for lower electronic states, and its standard one lowered none of 180 such states. In 139 defects, VASP's r²SCAN levels on the same structures differed by 0.02 eV on average (0.8% of the first layer's HSE06 gap).", "notes": ["In HSE06 these atoms have left their sites in the clean stack, by up to 3.2 Å: in charge +1, Si153 and O213; in charge 0 and −1, O90. The energies and levels of such a charge include that rearrangement.", "In charge 0 the atoms ended in different forms in HSE06 and r²SCAN, so part of their difference is one of structure.", "In HSE06's charge +1 the stack's own anions have bonded to each other (O118–O213), which takes two holes. A level that makes such a bond may be the stack's own, and the search reaches it beside only some defects.", "In a cell of twice the area, charge +1 relaxed to other bonds, which is part of its change there.", "The defect may have further levels in its own layer's wider gap, since a charge whose orbital lies in the bands of amorphous InGaZnO₄ can't be kept on it here."], "conventions": "Edges, levels and orbitals count from each functional's own valence edge of amorphous InGaZnO₄, where that layer comes nearest to the defect. A formation energy has the Fermi level there, and exchanges atoms with tetragonal In and Si. A solid element has its r²SCAN structure, a dense k-mesh, and no spin unless it's Cr, Mn, Fe, Co or Ni. A hybrid's energy for a metal is a doubtful zero, as the program often warned there of an unstable state, and its search lowered Co and Ni by 0.1 to 0.3 eV an atom. Atoms keep their numbers in the clean stack. The near atoms' places count from the defect's centre, with z across the layers. Each is at its periodic image nearest that, so a bond may cross the cell's edge. An IAO charge is an atom's charge in our DFT code's intrinsic atomic orbitals. A distortion includes any shift of whole layers against each other, which so small a cell can exaggerate.", "the_site_in_the_clean_stack_in_HSE06": {"atoms": [{"atom": "Si152", "bonds_angstrom": ["O 1.624", "O 1.625", "O 1.642", "O 1.652"], "bond_angles_degrees": [105.4, 106.5, 108.9, 109.9, 110.1, 115.9], "iao_charge": 1.81}]}, "band_edges_eV": {"HSE06": {"amorphous InGaZnO₄": {"valence": 0.0, "conduction": 2.62}, "amorphous SiO₂": {"valence": -1.1, "conduction": 6.38}}, "HISS": {"amorphous InGaZnO₄": {"valence": 0.0, "conduction": 3.55}, "amorphous SiO₂": {"valence": -1.25, "conduction": 7.29}}, "TASK": {"amorphous InGaZnO₄": {"valence": 0.0, "conduction": 2.47}, "amorphous SiO₂": {"valence": -1.31, "conduction": 7.18}}, "r²SCAN": {"amorphous InGaZnO₄": {"valence": 0.0, "conduction": 1.51}, "amorphous SiO₂": {"valence": -1.1, "conduction": 5.26}}}, "lowest held charges as the Fermi level rises through the gap of amorphous InGaZnO₄": {"HSE06": ["+1", "0", "−1"], "HISS": ["+1", "0", "−1"], "TASK": ["−1"], "r²SCAN": ["0", "−1"]}, "charge_transition_levels": [{"charges": "+1/0", "eV": {"HSE06": 0.07, "HISS": 0.24, "TASK": -1.28, "r²SCAN": -0.96}, "against amorphous InGaZnO₄": {"in the gap": ["HSE06", "HISS"], "under the valence edge": ["TASK", "r²SCAN"]}, "in_HSE06": {"both_charges_can_be_the_lowest": true, "mass_weighted_distortion_angstrom_root_u": 23.3, "note": "The two charges differ in their bonds, so the distortion and any relaxation energy include that rebonding, which may have a barrier.", "from the edges of amorphous InGaZnO₄, eV": {"over_valence": 0.07, "under_conduction": 2.55}, "from the edges of amorphous SiO₂, eV": {"over_valence": 1.17, "under_conduction": 6.3}, "eV in a cell of twice the area": 0.08}}, {"charges": "0/−1", "eV": {"HSE06": 0.8, "HISS": 1.37, "TASK": -0.1, "r²SCAN": 0.09}, "against amorphous InGaZnO₄": {"in the gap": ["HSE06", "HISS", "r²SCAN"], "under the valence edge": ["TASK"]}, "in_HSE06": {"both_charges_can_be_the_lowest": true, "mass_weighted_distortion_angstrom_root_u": 22.7, "note": "The two charges differ in their bonds, so the distortion and any relaxation energy include that rebonding, which may have a barrier.", "from the edges of amorphous InGaZnO₄, eV": {"over_valence": 0.8, "under_conduction": 1.83}, "from the edges of amorphous SiO₂, eV": {"over_valence": 1.89, "under_conduction": 5.58}, "at the fixed atoms of charge 0": {"vertical_level_eV": 3.09, "relaxation_energy_eV": 2.29}, "eV in a cell of twice the area": 0.82}}], "U = E(q+1) + E(q−1) − 2E(q), in eV, by q": {"0": {"HSE06": 0.73, "HISS": 1.13, "TASK": 1.18, "r²SCAN": 1.05}}, "charge_states": [{"charge": "+1", "formation_energy_eV": {"HSE06": 5.84, "HISS": 5.69, "r²SCAN": 6.54}, "in_HSE06": {"net_spin_moment_mu_B": 0, "atoms": [{"atom": "In246", "bonds_angstrom": {"O99": 2.014, "O222": 2.029, "O217": 2.107, "O213": 2.137, "O90": 2.195}, "iao_charge": 1.34}, {"atom": "In27", "bonds_angstrom": {"O231": 2.069, "O89": 2.119, "O192": 2.174, "O221": 2.206, "O232": 2.24, "O121": 2.247}, "iao_charge": 1.17, "iao_charge_in_the_clean_stack": 1.17}, {"atom": "O225", "bonds_angstrom": {"Zn47": 1.969, "Zn45": 1.995, "In35": 2.121, "Zn51": 2.221}, "bond_angles_degrees": [79.7, 82.4, 88.2, 100.0, 126.5, 130.0], "iao_charge": -1.24, "iao_charge_in_the_clean_stack": -1.12}, {"atom": "In29", "bonds_angstrom": {"O222": 1.976, "O218": 2.097, "O115": 2.141, "O122": 2.192, "O119": 2.29}, "iao_charge": 1.28, "iao_charge_in_the_clean_stack": 1.27}, {"atom": "O213", "bonds_angstrom": {"O118": 1.512, "Si153": 1.717, "In246": 2.137}, "bond_angles_degrees": [62.6, 116.1, 157.4], "iao_charge": -0.5, "iao_charge_in_the_clean_stack": -0.89}, {"atom": "In34", "bonds_angstrom": {"O92": 2.051, "O199": 2.143, "O103": 2.163, "O185": 2.224, "O180": 2.248}, "iao_charge": 1.29, "iao_charge_in_the_clean_stack": 1.3}, {"atom": "O210", "bonds_angstrom": {"Si172": 1.673, "Si153": 1.714}, "bond_angles_degrees": [131.7], "iao_charge": -0.89, "iao_charge_in_the_clean_stack": -0.92}, {"atom": "Zn51", "bonds_angstrom": {"O106": 1.888, "O187": 1.974, "O122": 2.022, "O225": 2.221}, "bond_angles_degrees": [76.2, 85.8, 86.0, 89.5, 121.1, 143.3], "iao_charge": 1.5, "iao_charge_in_the_clean_stack": 1.51}], "new_bonds_angstrom": {"In39–O217": 2.41, "Zn45–O140": 2.15, "Zn51–O225": 2.22, "O90–In246": 2.19, "O99–In246": 2.01, "O118–O213": 1.51, "Si153–O210": 1.71, "O213–In246": 2.14, "O217–In246": 2.11, "O222–In246": 2.03}, "broken_bonds_angstrom": {"In27–O225": 3.4, "In29–O213": 4.28, "In34–O210": 2.63, "Zn51–O201": 3.0, "Zn59–O90": 3.01}, "largest_move_of_a_host_atom_angstrom": {"within 5 Å": 3.14, "beyond": 0.77}, "included_correction_for_periodic_images_eV": -0.01, "near_atoms_angstrom": {"In246": [0.01, 0.04, 0.13], "O99": [-1.85, -0.02, -0.66], "O213": [1.06, -1.72, -0.47], "O217": [0.51, 2.07, -0.15], "O222": [-0.72, -0.21, 2.0], "O90": [1.89, 0.37, 1.2], "O118": [0.6, -2.37, -1.75], "Si160": [0.23, 2.91, -1.51], "Si154": [-3.09, 0.93, -0.85], "Si155": [3.33, 0.24, 0.5], "O126": [-0.64, 2.09, -2.59], "O132": [3.26, 0.19, -1.1], "Zn59": [-0.13, 1.17, 3.27], "Si153": [1.36, -3.4, -0.65], "In39": [2.18, 2.74, 1.44], "In29": [-0.96, -1.68, 3.3], "O103": [2.36, -3.59, 0.73], "O119": [0.31, -0.26, 4.57], "O180": [1.39, 4.58, 0.75], "O122": [0.69, -2.93, 4.03], "O218": [-2.4, -0.64, 4.41], "O210": [2.58, -4.08, -1.65], "In35": [2.12, -1.49, 4.84], "O187": [3.41, -2.82, 3.34], "O115": [-2.04, -3.43, 3.89], "Si172": [3.7, -3.39, -2.67], "O92": [3.72, 4.34, 2.08], "Zn51": [2.23, -4.24, 4.04], "O199": [4.72, 4.21, -0.6], "In34": [3.4, -5.46, 0.44], "O185": [4.94, -4.01, 1.11], "O225": [2.93, -3.17, 5.86], "Zn47": [4.63, -3.37, 4.9], "O106": [2.2, 5.22, 5.13], "O232": [-5.27, -1.87, 5.32], "O89": [4.47, 0.4, 6.54], "O192": [-3.58, -0.87, 7.34], "Zn45": [2.01, -4.57, 6.95], "In27": [5.29, -1.32, 7.45], "O121": [3.38, -0.96, 8.58], "O231": [5.41, -3.31, 8.03], "O221": [-5.27, -0.46, 9.43]}}, "change of HSE06's formation energy in a cell of twice the area, eV": -0.13, "higher_forms_without_the_electronic_search": {"HSE06": [{"eV_higher": 0.07, "net_spin_moment_mu_B": 0, "new_bonds_angstrom": {"In39–O217": 2.33, "Zn45–O140": 2.15, "Zn51–O225": 2.23, "O90–In246": 2.1, "O99–In246": 2.02, "O118–O213": 1.51, "Si153–O210": 1.79, "O213–In246": 2.11, "O217–In246": 2.15, "O222–In246": 2.03}, "broken_bonds_angstrom": {"In27–O225": 3.39, "In29–O213": 3.9, "In39–O90": 3.26, "Zn51–O201": 2.98, "Zn59–O90": 3.47}}], "r²SCAN": [{"eV_higher": 0.07, "net_spin_moment_mu_B": 0, "new_bonds_angstrom": {"In39–O217": 2.31, "Zn51–O225": 2.24, "O90–In246": 2.11, "O99–In246": 2.02, "O118–O213": 1.55, "Si153–O210": 1.79, "O213–In246": 2.11, "O217–In246": 2.15, "O222–In246": 2.04}, "broken_bonds_angstrom": {"In27–O225": 3.38, "In29–O213": 3.82, "In39–O90": 3.25, "Zn51–O201": 3.03, "Zn59–O90": 3.45}}]}}, {"charge": "0", "formation_energy_eV": {"HSE06": 5.91, "HISS": 5.93, "r²SCAN": 5.58}, "in_HSE06": {"net_spin_moment_mu_B": 1, "atoms": [{"atom": "In246", "bonds_angstrom": {"O118": 2.02, "O99": 2.033, "O90": 2.135, "O217": 2.147, "O222": 2.171}, "iao_charge": 1.35}, {"atom": "O222", "bonds_angstrom": {"Zn59": 2.062, "In246": 2.171, "In29": 2.178}, "bond_angles_degrees": [98.5, 115.7, 141.3], "iao_charge": -0.54, "iao_charge_in_the_clean_stack": -0.99}, {"atom": "Ga17", "bonds_angstrom": {"O189": 1.813, "O108": 1.819, "O140": 1.824, "O114": 1.885}, "bond_angles_degrees": [94.6, 97.6, 113.7, 114.0, 114.4, 118.7], "iao_charge": 1.07, "iao_charge_in_the_clean_stack": 1.08}, {"atom": "O181", "bonds_angstrom": {"Ga2": 1.906, "Zn55": 1.934, "Zn57": 1.938, "Zn59": 2.279}, "bond_angles_degrees": [88.1, 92.2, 113.4, 114.7, 115.2, 124.7], "iao_charge": -1.16, "iao_charge_in_the_clean_stack": -1.08}, {"atom": "In39", "bonds_angstrom": {"O180": 2.083, "O228": 2.095, "O117": 2.099, "O92": 2.192, "O217": 2.307}, "iao_charge": 1.29, "iao_charge_in_the_clean_stack": 1.26}, {"atom": "O90", "bonds_angstrom": {"Si155": 1.583, "In246": 2.135}, "bond_angles_degrees": [120.4], "iao_charge": -0.93, "iao_charge_in_the_clean_stack": -0.99}, {"atom": "Zn59", "bonds_angstrom": {"O119": 1.976, "O95": 2.006, "O117": 2.023, "O222": 2.062, "O181": 2.279}, "iao_charge": 1.52, "iao_charge_in_the_clean_stack": 1.54}], "new_bonds_angstrom": {"In39–O217": 2.31, "Zn55–O189": 2.22, "Zn59–O181": 2.28, "O90–In246": 2.14, "O99–In246": 2.03, "O118–In246": 2.02, "O217–In246": 2.15, "O222–In246": 2.17}, "broken_bonds_angstrom": {"Ga17–O181": 2.98, "In39–O90": 3.13, "Zn59–O90": 3.58}, "largest_move_of_a_host_atom_angstrom": {"within 5 Å": 1.26, "beyond": 0.63}, "hirshfeld_spins": {"O222": 0.85}, "hyperfine_couplings_MHz": [{"atom": "O222", "isotope": "O-17", "isotropic": -52.6, "principal_values": [-323.9, 82.1, 83.8]}, {"atom": "In29", "isotope": "In-115", "isotropic": -104.3, "principal_values": [-109.8, -103.1, -100.1]}, {"atom": "In246", "isotope": "In-115", "isotropic": -70.6, "principal_values": [-74.7, -69.5, -67.5]}, {"atom": "O90", "isotope": "O-17", "isotropic": -47.6, "principal_values": [-64.7, -39.2, -38.9]}], "localised_orbitals": [{"eV": 2.63, "spin": "down", "filling": 0.0, "share_on_the_near_atoms": 0.92, "largest_shares": {"O222": 0.79}}], "included_correction_for_periodic_images_eV": -0.01, "near_atoms_angstrom": {"In246": [0.0, 0.0, 0.0], "O118": [0.46, -1.84, -0.7], "O99": [-2.01, 0.25, -0.17], "O90": [1.75, -0.14, 1.22], "O217": [0.7, 2.02, -0.14], "O222": [-0.52, 0.27, 2.09], "Si153": [0.5, -3.03, 0.36], "O126": [-0.51, 1.94, -2.53], "Si155": [3.18, 0.12, 0.6], "Si160": [0.3, 2.88, -1.47], "O213": [-0.31, -2.77, 1.72], "O132": [3.25, 0.05, -1.0], "Si154": [-3.23, 1.11, -0.68], "In29": [-0.84, -1.56, 3.23], "In39": [2.1, 2.96, 1.44], "Zn59": [-0.23, 1.56, 3.67], "O103": [2.09, -3.48, 0.79], "O228": [3.67, 1.65, 1.01], "O95": [-2.09, 2.15, 3.17], "O117": [1.46, 2.64, 3.41], "O119": [0.25, -0.12, 4.59], "O180": [1.21, 4.69, 0.68], "O92": [3.5, 4.59, 1.84], "O181": [-0.39, 2.97, 5.46], "Zn57": [0.76, 4.29, 4.61], "Zn55": [-2.26, 3.2, 5.03], "Ga2": [0.28, 2.27, 7.1], "O140": [-0.3, -4.71, 6.64], "O189": [-2.66, 4.25, 6.95], "O108": [0.07, 3.7, 8.21], "Ga17": [-1.1, 4.94, 7.57], "O114": [-1.29, -5.06, 9.16]}}, "change of HSE06's formation energy in a cell of twice the area, eV": -0.12, "higher_forms_without_the_electronic_search": {"HSE06": [{"eV_higher": 0.07, "net_spin_moment_mu_B": 1, "new_bonds_angstrom": {"Ga8–O90": 1.93, "In23–O185": 2.21, "In29–O211": 2.16, "O90–In246": 2.27, "O99–In246": 2.07, "O118–In246": 1.99, "O217–In246": 2.05, "O222–In246": 2.17}, "broken_bonds_angstrom": {"Ga7–O68": 2.53, "Ga8–O185": 3.13, "In29–O119": 3.74, "In29–O122": 3.26, "In39–O90": 3.65, "Zn59–O90": 3.58}}], "r²SCAN": [{"eV_higher": 0.04, "net_spin_moment_mu_B": 1, "new_bonds_angstrom": {"In39–O217": 2.32, "O90–In246": 2.11, "O99–In246": 2.1, "O118–In246": 2.02, "O217–In246": 2.14, "O222–In246": 2.12}, "broken_bonds_angstrom": {"In39–O90": 3.04, "Zn59–O90": 3.18}}, {"eV_higher": 0.33, "net_spin_moment_mu_B": 1, "new_bonds_angstrom": {"In39–O217": 2.35, "O90–In246": 2.18, "O99–In246": 2.01, "O118–In246": 2.14, "O217–In246": 2.15, "O222–In246": 2.02}, "broken_bonds_angstrom": {"In39–O90": 3.47, "Zn59–O90": 3.62}}]}}, {"charge": "−1", "formation_energy_eV": {"HSE06": 6.71, "HISS": 7.3, "r²SCAN": 5.68}, "in_HSE06": {"net_spin_moment_mu_B": 0, "atoms": [{"atom": "In246", "bonds_angstrom": {"O118": 2.011, "O222": 2.037, "O99": 2.048, "O217": 2.049, "O90": 2.347}, "iao_charge": 1.31}, {"atom": "Ga7", "bonds_angstrom": {"O214": 1.838, "O189": 1.857, "O208": 1.883, "O69": 1.909}, "bond_angles_degrees": [96.5, 100.8, 106.4, 107.7, 111.6, 129.3], "iao_charge": 1.09, "iao_charge_in_the_clean_stack": 1.09}, {"atom": "O68", "bonds_angstrom": {"Zn60": 1.992, "In40": 2.048, "In38": 2.085}, "bond_angles_degrees": [92.3, 102.9, 125.5], "iao_charge": -0.96, "iao_charge_in_the_clean_stack": -0.93}, {"atom": "Ga8", "bonds_angstrom": {"O187": 1.804, "O103": 1.89, "O90": 1.895, "O87": 1.898}, "bond_angles_degrees": [78.6, 96.0, 108.7, 111.6, 132.3, 135.1], "iao_charge": 1.14, "iao_charge_in_the_clean_stack": 1.12}, {"atom": "O185", "bonds_angstrom": {"Si156": 1.643, "In23": 2.215, "In34": 2.305}, "bond_angles_degrees": [93.3, 94.0, 146.8], "iao_charge": -0.91, "iao_charge_in_the_clean_stack": -0.86}, {"atom": "In29", "bonds_angstrom": {"O222": 2.01, "O213": 2.108, "O115": 2.139, "O218": 2.145, "O211": 2.194}, "iao_charge": 1.28, "iao_charge_in_the_clean_stack": 1.27}, {"atom": "O119", "bonds_angstrom": {"Ga10": 1.801, "Zn59": 1.883, "In35": 2.389}, "bond_angles_degrees": [86.1, 128.0, 132.3], "iao_charge": -0.97, "iao_charge_in_the_clean_stack": -0.95}, {"atom": "O122", "bonds_angstrom": {"Ga12": 1.805, "Zn51": 1.988, "In35": 2.026}, "bond_angles_degrees": [95.4, 102.5, 137.2], "iao_charge": -0.96, "iao_charge_in_the_clean_stack": -0.93}], "new_bonds_angstrom": {"Ga8–O90": 1.89, "In23–O185": 2.21, "In29–O211": 2.19, "O90–In246": 2.35, "O99–In246": 2.05, "O118–In246": 2.01, "O217–In246": 2.05, "O222–In246": 2.04}, "broken_bonds_angstrom": {"Ga7–O68": 2.6, "Ga8–O185": 3.19, "In29–O119": 3.87, "In29–O122": 3.2, "In39–O90": 3.7, "Zn59–O90": 3.46, "Zn60–O62": 2.74}, "largest_move_of_a_host_atom_angstrom": {"within 5 Å": 1.63, "beyond": 0.56}, "included_correction_for_periodic_images_eV": 0.04, "near_atoms_angstrom": {"In246": [-0.2, -0.24, 0.09], "O217": [0.68, 1.57, -0.28], "O118": [0.15, -2.14, -0.47], "O222": [-0.72, -0.35, 2.06], "O99": [-2.2, -0.08, -0.33], "O90": [1.89, -0.5, 1.13], "Si160": [0.34, 2.52, -1.53], "O126": [-0.52, 1.74, -2.66], "Si155": [3.24, 0.14, 0.48], "O132": [3.25, 0.24, -1.11], "Si153": [0.2, -3.41, 0.44], "Zn59": [-0.33, 1.04, 3.29], "Si154": [-3.33, 0.93, -0.74], "In29": [-1.89, -1.88, 2.62], "Ga8": [2.75, -2.08, 1.73], "O213": [-0.89, -3.48, 1.67], "O103": [1.79, -3.57, 1.09], "In39": [2.36, 3.11, 1.78], "O87": [4.21, -1.1, 1.02], "O211": [-3.83, -2.24, 1.66], "O119": [0.49, 0.27, 4.8], "O218": [-2.49, -0.65, 4.27], "O122": [0.68, -2.69, 4.35], "O187": [3.14, -2.79, 3.34], "In35": [2.13, -1.45, 5.04], "O115": [-2.19, -3.43, 4.07], "Si156": [-4.27, -3.71, 1.08], "Zn51": [1.73, -4.22, 3.63], "In34": [3.31, -5.13, 0.29], "Ga10": [-0.31, -0.47, 6.24], "Ga12": [-0.63, -3.71, 5.05], "O185": [5.15, -4.12, 1.25], "In23": [-5.39, 5.16, 2.56], "Zn60": [3.96, 4.67, 5.41], "In40": [5.37, 2.29, 6.32], "O189": [-2.72, 4.32, 7.01], "In38": [-3.96, 5.48, 5.59], "O68": [-5.42, 4.32, 6.52], "O69": [-4.46, 2.16, 8.2], "Ga7": [-3.78, 3.92, 8.49], "O208": [-2.46, 3.43, 9.74], "O214": [-4.63, 5.41, 9.13]}}, "change of HSE06's formation energy in a cell of twice the area, eV": -0.1, "higher_forms_without_the_electronic_search": {"HSE06": [{"eV_higher": 0.29, "net_spin_moment_mu_B": 0, "new_bonds_angstrom": {"In39–O217": 2.46, "O90–In246": 2.28, "O99–In246": 2.04, "O118–In246": 2.04, "O217–In246": 2.11, "O222–In246": 2.04}, "broken_bonds_angstrom": {"Zn59–O90": 2.87}}], "r²SCAN": [{"eV_higher": 0.16, "net_spin_moment_mu_B": 0, "new_bonds_angstrom": {"In39–O217": 2.46, "Zn51–O103": 2.29, "O90–In246": 2.26, "O99–In246": 2.04, "O118–In246": 2.05, "O217–In246": 2.12, "O222–In246": 2.04}, "broken_bonds_angstrom": {"Zn59–O90": 2.85}}, {"eV_higher": 0.35, "net_spin_moment_mu_B": 0, "new_bonds_angstrom": {"Zn43–O99": 2.18, "O90–In246": 2.29, "O99–In246": 2.13, "O118–In246": 2.04, "O217–In246": 2.05, "O222–In246": 2.05}, "broken_bonds_angstrom": {"Zn43–O87": 3.32, "Zn44–O89": 3.08, "Zn59–O90": 2.62}}]}}], "to_add_to_HSE06's_formation_energies_eV": {"with Si from amorphous SiO₂ that is in equilibrium with the element O": -8.58}, "charges_tried_and_not_held": {"r²SCAN": {"+2": "the charge or a change of bonds went elsewhere in the stack"}}, "agreement_of_the_functionals": {"formation_energies_of_one_sign": "3 of 3"}, "run_times": ["r²SCAN relaxation in our DFT code, 24 runs (245 atoms): 89 to 1,648 s each on 16 vCPUs (AMD EPYC, Intel Xeon, Intel Xeon Platinum 8488C).", "search of the defect's forms with the learned potential PET-MAD, 2 runs (245 atoms): 273 to 365 s each on 16 vCPUs (AMD EPYC).", "r²SCAN single point with a search for lower states in our DFT code, 6 runs (245 atoms): 126 to 388 s each on 16 vCPUs (AMD EPYC, Intel Xeon, Intel Xeon Platinum 8375C).", "r²SCAN rough single points on the proposed forms in our DFT code, 3 runs (245 atoms): 75 to 130 s each on 16 vCPUs (AMD EPYC, Intel Xeon, Intel Xeon 6975P-C).", "relaxations with a learned potential, and not DFT, 5 runs (245 atoms): 7 to 17 s each on one shared H100.", "HSE06 relaxation in our DFT code (245 atoms): 22 s on one H200.", "HSE06 single point with a search for lower states in our DFT code (245 atoms): 39 s on one H200.", "HSE06 relaxation in our DFT code, 4 runs (245 atoms): 425 to 721 s each on 16 vCPUs (AMD EPYC, Intel Xeon).", "HSE06 relaxation in our DFT code, 2 runs (245 atoms): 1,232 to 2,317 s each on 32 vCPUs (AMD EPYC).", "HSE06 single point with a search for lower states in our DFT code, 4 runs (245 atoms): 588 to 909 s each on 32 vCPUs (AMD EPYC).", "HISS single point with a search for lower states in our DFT code, 3 runs (245 atoms): 627 to 978 s each on 32 vCPUs (AMD EPYC).", "HISS single point with a search for lower states in our DFT code (245 atoms): 61 s on one H200.", "TASK single point with a search for lower states in our DFT code, 4 runs (245 atoms): 119 to 392 s each on 16 vCPUs (AMD EPYC, Intel Xeon).", "HSE06 relaxation in our DFT code, 4 runs (490 atoms): 27 to 106 s each on one H100."]}